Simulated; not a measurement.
{"material": "amorphous SiO₂/largely crystalline HfO₂ with an oxide layer of 75% Lu and 25% Rb", "family": "dipole layers between amorphous silica and largely crystalline hafnia", "design": {"dopant": "Rb", "codopant": "Lu", "share": 75}, "added_cations_1e14_per_cm2": {"Lu": 5.44, "Rb": 1.81}, "method": "Learned potentials made this structure. NEP89 quenched the two films, and PET-MAD relaxed them, and then, with every mass set to 25 u, melted the middle of the stack at 5000 K, held it at 3200 K for 4.5 ps, cooled it to 1400 K in 9 ps and then to 100 K, and relaxed it. r²SCAN at 500 eV (PAW, Γ point, dipole correction) then relaxed it for up to 12 steps, towards 0.12 eV/Å. Atoms tagged 0 stayed where the potentials put them, and those tagged 2 moved as one body. The undoped stacks' and crystalline oxides' values were calculated beforehand in the DFT code, with the same PAW files. A threshold shift is the vacuum step of a blank, which is the same stack with a layer of HfO₂, less this stack's.", "check_against_measurements": "This method missed its check: for six elements, differences between mean shifts were 0.32 V off, where 0.25 was allowed and predicting no change gives 0.44. That supports a large change's direction, and not its size. The other quantities are unchecked. No measured shift was compared for Lu. No measured shift was compared for Rb.", "limits": "There is no silicon channel, gate metal or fixed charge, and the layer was put at the interface by hand. The potentials have no explicit long-range electrostatics. PET-MAD's energies favour large dipoles more than r²SCAN's do, so it probably exaggerates differences between layers. The slab's free faces can set its gap. The melt's height is fixed by an assumed volume for each oxide, which the added thickness mostly repeats.", "note": "This is one small glass. Its step scatters from glass to glass by 0.6 to 1.2 V, depending on the layer, so only the mean of many is a prediction. A state's shares are as the DFT code divides it among the atoms, and another division would give other shares.", "zero_of_the_shifts": "The blank only adds HfO₂ to HfO₂, which should shift nothing, yet its vacuum step lies 0.26 ± 0.05 V from that of the stack with no layer, for an unknown cause. So the zero of these shifts is unsure by about that much, and those from the blank were mostly more negative than the measured ones.", "threshold_shift_of_all_cells_V": {"mean": -0.663, "standard_error": 0.092, "cells": 127, "mean_from_the_stack_with_no_layer": -0.401}, "r2SCAN": {"vacuum_step_hafnia_less_silica_eV": -1.008, "slab_gap_eV": 3.74, "highest_filled_state_shares": {"Si": 0.0, "O": 0.79, "Hf": 0.01, "Lu": 0.19, "Rb": 0.0}, "lowest_empty_state_shares": {"Si": 0.0, "O": 0.4, "Hf": 0.59, "Lu": 0.0, "Rb": 0.0}, "threshold_shift_V": -1.084, "largest_force_left_eV_per_angstrom": 0.062, "dopants": {"Lu": {"effective_coordination_number": 4.98, "oxygen_bond_angstrom": 2.165, "share_of_its_oxygens_on_Si": 0.37, "share_of_its_oxygens_on_Hf": 0.67}, "Rb": {"effective_coordination_number": 6.16, "oxygen_bond_angstrom": 2.988, "share_of_its_oxygens_on_Si": 0.62, "share_of_its_oxygens_on_Hf": 0.31}}, "Si_O_Si_bridges": 44, "oxygens_on_one_Si": 8, "O_O_bonds": 0}, "structure_from_the_learned_potentials": {"cell_angstrom": [10.5, 10.5, 29.0], "elements": "Si O Si Si Si O O O O Si O O Si O O O O O Si O O Si O O Si Si O Si O Si O O O O Si O O Si O Si O O O Si Si O Si Si Si O Si O O O Si O O O O O O O O Si O O O O O Si O O O Hf Hf Hf Hf Hf Hf O Hf O Hf O O O O O Hf Hf O O O O Hf O O O Hf O O O O O Hf O O O O Hf Hf Hf Hf O O O O O O O O Hf O Hf O O O Hf O O O O Hf O O O O Hf O Hf O O Hf O Lu Rb O O O O O Lu O O Lu Lu Rb Lu O O O Lu", "tags": "111101100011101111100011001001100010010001111001001111000110010000110111121221211111212122211222211112121211212212112211112112211122112222221222111111111111111111", "positions_angstrom": [[10.495, 9.871, 13.281], [6.926, 10.025, 11.334], [5.74, 9.032, 10.906], [2.333, 7.322, 9.439], [8.864, 7.868, 6.358], [9.072, 10.243, 12.524], [1.548, 6.094, 10.132], [5.533, 2.681, 6.695], [7.373, 4.471, 6.055], [2.384, 2.802, 8.911], [2.815, 9.172, 13.368], [9.243, 3.81, 10.293], [4.897, 5.02, 11.829], [10.433, 10.126, 8.586], [4.603, 9.95, 10.265], [8.78, 0.806, 9.93], [8.811, 8.599, 10.309], [3.289, 1.707, 9.688], [7.879, 7.573, 9.421], [9.747, 3.645, 5.406], [7.304, 3.575, 8.499], [9.928, 2.061, 5.786], [5.828, 6.014, 12.795], [0.836, 9.67, 11.895], [4.35, 5.27, 8.815], [6.373, 3.944, 7.206], [2.664, 8.421, 10.575], [0.784, 9.171, 7.574], [3.167, 4.187, 8.696], [1.772, 5.726, 11.687], [0.736, 4.565, 11.989], [6.188, 0.344, 5.676], [8.029, 0.079, 7.522], [1.421, 7.861, 8.26], [0.068, 3.326, 11.103], [2.064, 2.247, 7.447], [4.922, 0.519, 8.029], [5.818, 2.056, 12.138], [10.311, 8.581, 6.437], [8.949, 4.845, 6.188], [3.718, 6.763, 8.895], [1.54, 7.134, 12.489], [0.364, 0.509, 14.375], [8.527, 4.547, 9.075], [4.692, 0.92, 9.606], [1.906, 10.106, 6.891], [2.13, 1.106, 6.314], [8.504, 10.077, 10.997], [5.07, 1.144, 6.529], [5.334, 5.141, 7.547], [5.438, 7.403, 13.59], [5.135, 8.419, 12.299], [5.736, 1.809, 10.485], [8.066, 5.99, 9.686], [7.746, 10.481, 5.916], [3.649, 1.097, 5.731], [9.071, 6.394, 5.683], [5.169, 5.097, 10.232], [7.235, 2.078, 12.852], [9.815, 1.931, 7.415], [0.899, 1.515, 5.316], [5.422, 0.271, 15.96], [9.45, 4.824, 7.745], [9.256, 0.728, 8.354], [8.181, 7.773, 7.843], [7.981, 8.925, 5.476], [3.308, 5.336, 12.051], [4.766, 1.066, 12.874], [8.751, 1.072, 5.199], [2.072, 8.665, 12.045], [6.344, 7.928, 9.881], [1.115, 2.988, 9.884], [1.637, 0.87, 20.114], [6.976, 8.988, 23.372], [1.892, 2.17, 18.309], [8.726, 6.404, 22.273], [5.223, 1.152, 22.27], [3.314, 4.806, 19.642], [5.224, 6.401, 22.274], [3.297, 6.034, 18.074], [7.125, 4.766, 19.626], [3.299, 0.694, 18.085], [8.692, 2.089, 18.523], [3.85, 3.212, 18.569], [1.722, 10.282, 23.741], [10.331, 3.234, 18.173], [10.479, 4.995, 21.794], [1.644, 6.156, 20.093], [10.475, 8.99, 23.373], [1.724, 6.402, 22.278], [10.471, 10.244, 21.789], [8.739, 3.565, 20.001], [1.665, 3.624, 19.801], [3.472, 10.239, 21.786], [10.475, 3.738, 23.375], [6.976, 2.265, 21.983], [1.722, 2.588, 23.798], [7.123, 6.016, 18.06], [8.712, 7.406, 18.319], [5.249, 8.748, 20.042], [8.736, 6.113, 20.092], [8.726, 7.839, 23.8], [6.889, 3.177, 18.305], [5.224, 10.28, 23.743], [6.907, 9.888, 19.698], [10.476, 7.52, 21.983], [1.807, 2.794, 16.491], [3.535, 8.556, 18.174], [8.722, 10.281, 23.747], [3.475, 9.948, 19.661], [8.726, 1.152, 22.272], [3.475, 8.988, 23.371], [10.5, 10.009, 19.676], [1.724, 7.842, 23.801], [8.764, 8.261, 16.41], [8.646, 8.82, 19.827], [6.976, 10.238, 21.787], [3.474, 7.514, 21.985], [5.292, 0.84, 19.975], [10.454, 8.573, 18.202], [9.174, 3.377, 15.313], [10.327, 9.539, 16.176], [10.474, 2.272, 21.98], [7.108, 9.659, 16.215], [10.4, 5.962, 17.972], [6.975, 7.515, 21.984], [8.721, 5.03, 23.744], [1.798, 7.518, 18.316], [8.761, 0.881, 20.126], [1.728, 8.85, 19.896], [5.224, 2.588, 23.797], [3.471, 4.987, 21.791], [10.454, 4.741, 19.655], [5.238, 5.706, 20.046], [6.972, 4.989, 21.789], [3.474, 2.265, 21.983], [5.222, 5.03, 23.747], [3.473, 3.737, 23.374], [8.726, 2.589, 23.8], [1.722, 1.154, 22.269], [0.007, 8.58, 14.261], [5.225, 7.839, 23.797], [6.975, 3.736, 23.372], [1.724, 5.031, 23.754], [2.025, 7.275, 14.7], [2.359, 2.704, 13.734], [8.592, 0.217, 15.54], [10.394, 0.621, 17.91], [5.154, 3.554, 12.387], [10.3, 2.255, 12.219], [6.8, 8.574, 17.97], [5.229, 1.671, 17.938], [1.405, 5.408, 14.964], [7.248, 0.557, 17.973], [4.616, 10.008, 14.133], [9.032, 1.852, 13.926], [6.796, 4.638, 15.431], [5.162, 7.257, 18.48], [1.554, 8.393, 16.41], [4.194, 7.172, 14.551], [6.354, 8.467, 14.499], [0.298, 4.267, 16.227]]}, "structure_after_r2SCAN": {"cell_angstrom": [10.5, 10.5, 29.0], "elements": "Si O Si Si Si O O O O Si O O Si O O O O O Si O O Si O O Si Si O Si O Si O O O O Si O O Si O Si O O O Si Si O Si Si Si O Si O O O Si O O O O O O O O Si O O O O O Si O O O Hf Hf Hf Hf Hf Hf O Hf O Hf O O O O O Hf Hf O O O O Hf O O O Hf O O O O O Hf O O O O Hf Hf Hf Hf O O O O O O O O Hf O Hf O O O Hf O O O O Hf O O O O Hf O Hf O O Hf O Lu Rb O O O O O Lu O O Lu Lu Rb Lu O O O Lu", "tags": "111101100011101111100011001001100010010001111001001111000110010000110111121221211111212122211222211112121211212212112211112112211122112222221222111111111111111111", "positions_angstrom": [[10.316, 9.686, 13.187], [6.801, 9.939, 11.254], [5.628, 8.94, 10.802], [2.304, 7.263, 9.414], [8.864, 7.868, 6.358], [8.911, 10.158, 12.469], [1.497, 6.01, 10.034], [5.533, 2.681, 6.695], [7.373, 4.471, 6.055], [2.384, 2.802, 8.911], [2.613, 9.064, 13.312], [9.214, 3.753, 10.263], [4.82, 4.927, 11.771], [10.433, 10.126, 8.586], [4.501, 9.89, 10.19], [8.717, 0.773, 9.911], [8.738, 8.556, 10.285], [3.268, 1.699, 9.694], [7.83, 7.532, 9.393], [9.747, 3.645, 5.406], [7.304, 3.575, 8.499], [9.928, 2.061, 5.786], [5.764, 5.896, 12.724], [0.654, 9.54, 11.793], [4.35, 5.27, 8.815], [6.373, 3.944, 7.206], [2.594, 8.349, 10.562], [0.784, 9.171, 7.574], [3.167, 4.187, 8.696], [1.694, 5.625, 11.588], [0.692, 4.455, 11.928], [6.188, 0.344, 5.676], [8.029, 0.079, 7.522], [1.421, 7.861, 8.26], [0.02, 3.224, 11.06], [2.064, 2.247, 7.447], [4.922, 0.519, 8.029], [5.706, 1.978, 12.088], [10.311, 8.581, 6.437], [8.949, 4.845, 6.188], [3.718, 6.763, 8.895], [1.393, 7.018, 12.382], [0.195, 0.268, 14.327], [8.522, 4.532, 9.066], [4.648, 0.88, 9.588], [1.906, 10.106, 6.891], [2.13, 1.106, 6.314], [8.382, 10.027, 10.933], [5.07, 1.144, 6.529], [5.334, 5.141, 7.547], [5.295, 7.278, 13.46], [4.977, 8.269, 12.147], [5.714, 1.75, 10.446], [8.055, 5.963, 9.686], [7.746, 10.481, 5.916], [3.649, 1.097, 5.731], [9.071, 6.394, 5.683], [5.179, 5.038, 10.203], [7.098, 2.007, 12.839], [9.815, 1.931, 7.415], [0.899, 1.515, 5.316], [5.181, 0.076, 15.796], [9.45, 4.824, 7.745], [9.256, 0.728, 8.354], [8.181, 7.773, 7.843], [7.981, 8.925, 5.476], [3.24, 5.283, 11.941], [4.629, 0.973, 12.751], [8.751, 1.072, 5.199], [1.9, 8.561, 11.98], [6.273, 7.867, 9.772], [1.08, 2.931, 9.843], [1.318, 0.444, 19.877], [6.642, 8.528, 23.122], [1.563, 1.77, 18.068], [8.392, 5.943, 22.023], [4.889, 0.692, 22.02], [2.986, 4.396, 19.396], [4.889, 5.941, 22.024], [2.944, 5.624, 17.829], [6.798, 4.375, 19.363], [2.975, 0.3, 17.839], [8.384, 1.716, 18.305], [3.546, 2.815, 18.36], [1.388, 9.822, 23.492], [10.014, 2.859, 17.928], [10.144, 4.535, 21.544], [1.302, 5.732, 19.854], [10.141, 8.53, 23.123], [1.389, 5.942, 22.028], [10.137, 9.784, 21.539], [8.409, 3.159, 19.766], [1.338, 3.211, 19.558], [3.138, 9.779, 21.536], [10.14, 3.278, 23.125], [6.641, 1.805, 21.733], [1.388, 2.128, 23.548], [6.808, 5.627, 17.792], [8.377, 7.038, 18.068], [4.926, 8.312, 19.795], [8.409, 5.701, 19.827], [8.391, 7.379, 23.55], [6.579, 2.793, 18.058], [4.889, 9.82, 23.493], [6.56, 9.46, 19.467], [10.141, 7.06, 21.733], [1.546, 2.495, 16.29], [3.212, 8.151, 17.937], [8.388, 9.821, 23.497], [3.155, 9.538, 19.41], [8.391, 0.692, 22.022], [3.14, 8.528, 23.121], [10.186, 9.602, 19.457], [1.39, 7.382, 23.551], [8.481, 8.021, 16.203], [8.294, 8.4, 19.59], [6.642, 9.778, 21.537], [3.139, 7.054, 21.735], [4.954, 0.412, 19.748], [10.13, 8.173, 18.015], [8.964, 3.252, 15.142], [10.082, 9.261, 16.021], [10.14, 1.812, 21.73], [6.885, 9.424, 16.048], [10.095, 5.597, 17.728], [6.641, 7.055, 21.734], [8.387, 4.57, 23.494], [1.465, 7.121, 18.119], [8.471, 0.469, 19.884], [1.419, 8.431, 19.684], [4.89, 2.128, 23.547], [3.136, 4.527, 21.541], [10.127, 4.335, 19.413], [4.914, 5.291, 19.79], [6.638, 4.529, 21.539], [3.139, 1.805, 21.733], [4.888, 4.569, 23.497], [3.139, 3.276, 23.124], [8.392, 2.129, 23.55], [1.387, 0.694, 22.019], [-0.22, 8.343, 14.079], [4.89, 7.379, 23.548], [6.64, 3.276, 23.122], [1.39, 4.571, 23.504], [1.868, 7.058, 14.569], [2.245, 2.541, 13.618], [8.36, 0.034, 15.423], [10.148, 0.248, 17.694], [5.006, 3.458, 12.346], [10.223, 2.132, 12.15], [6.467, 8.198, 17.701], [4.916, 1.297, 17.722], [1.3, 5.17, 14.804], [6.946, 0.184, 17.8], [4.442, 9.877, 13.96], [8.916, 1.67, 13.849], [6.488, 4.232, 15.145], [4.838, 6.848, 18.212], [1.256, 8.092, 16.258], [4.045, 7.015, 14.403], [6.198, 8.351, 14.322], [0.11, 4.059, 16.062]]}, "run_times": ["melt and quench of 2 cells with the learned potential PET-MAD, 64 runs (162 atoms): 2,003 to 5,338 s each on 4 vCPUs (AMD EPYC, Intel Xeon).", "r²SCAN relaxation, 128 runs (162 atoms): 145 to 901 s each on 16 vCPUs (AMD EPYC, Intel Xeon).", "HSE06 single point, 4 runs (162 atoms): 586 to 920 s each on 16 vCPUs (AMD EPYC, Intel Xeon)."]}